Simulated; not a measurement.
{"material": "Au/Os", "family": "boundaries between two metals", "design": {"metal": "Au", "partner": "Os"}, "subject": "The boundary between the closest-packed planes of two metals", "method": "The DFT code: r²SCAN with PAW at 420 eV and Gaussian smearing of 0.2 eV, extrapolated to none, with Fe, Co and Ni ferromagnetic. A periodic stack has five closest-packed layers of each metal, in the smallest cell of any rotation that matches within 3%, or else 5%. The learned potential PET-OMat picks the best of 16 translations and sets the stack's period, and DFT then relaxes the atoms. Co is fcc. The clean faces are slabs of eight layers.", "check_against_measurements": {"summary": "Seven pairs were compared with values from hot multilayers and particles: Ag/Ni (0.76 J/m² for epitaxial layers, Josell 1993, or 0.44, Lewis 2000, while ours is turned by 30°), Ag/Co and Ag/Fe (An 2002 and 2003), Al/Pb (Shi 2002), Cu/Co (Watanabe 2008), Cu/Fe (0.52 to 3.3, Monzen 2002 and others) and Cu/Mo (only the geometric mean of an estimate of 0.5 to 2.0, Yeom 2024). The change between two pairs was 0.19 J/m² off, against 0.51 for predicting no change, but for the two pairs that were measured lowest, ours were 4.0 and 2.1 times the values for the same planes. No pair with Au or an hcp metal was checked, and nor was the work of separation.", "properties": {"energy of the boundary between the two metals": {"bar": "missed, with an error of 0.58 in the logarithm of the ratio between two pairs, against a bar of 0.45 and 1.07 for predicting no change, though it met an easier bar of 0.30 J/m² in their difference", "least_change_taken_as_resolved": "0.3 J/m²"}}}, "limits": "The boundary is abrupt, clean and at 0 K, and whether the two metals would mix or react there isn't tested. Its rotation is the one that gives a small cell, which needn't be the lowest in energy, and a real film may choose another. The result is the mean of the stack's two boundaries.", "values": [{"property": "energy of the boundary between the two metals", "value": 1.501, "unit": "J/m²"}, {"property": "work of separation", "value": 2.586, "unit": "J/m²"}], "report": "Au is fcc, with neighbours 2.916 Å apart in its (111) plane, whose clean face costs 0.87 J/m².\nOs is hcp, with neighbours 2.737 Å apart in its (0001) plane, whose clean face costs 3.22 J/m².\nThe joint's cell sets 12 Au against 13 Os in each of five layers. To fit, their closest-packed rows are turned 16° apart, and they share a mismatch of 2.3%. The learned potential PET-OMat found and first relaxed its structure, and r²SCAN in the DFT code relaxed its atoms further if its forces asked for that. The stack's period is the potential's, and DFT's stress corrects the energy for it.\nAt 0 K the boundary costs 1.50 J/m² over the equally strained crystals. Parting it into the two unstrained, clean faces takes 2.59 J/m².", "cells": [{"cell": "periodic stack of the two metals", "k_mesh": [4, 4, 2], "energy_eV": -1530639.1518912483, "stress_GPa": [[4.9389, 0.0908, -0.05], [0.0908, 4.8175, -0.0074], [-0.05, -0.0074, -0.185]], "total_site_moment_bohr_magnetons": 0.0, "start_made_by": "relaxation in the learned potential PET-OMat", "start_angstrom": {"symbols": ["Au", "Au", "Au", "Au", "Au", "Au", "Au", "Au", "Au", "Au", "Au", "Au", "Au", "Au", "Au", "Au", "Au", "Au", "Au", "Au", "Au", "Au", "Au", "Au", "Au", "Au", "Au", "Au", "Au", "Au", "Au", "Au", "Au", "Au", "Au", "Au", "Au", "Au", "Au", "Au", "Au", "Au", "Au", "Au", "Au", "Au", "Au", "Au", "Au", "Au", "Au", "Au", "Au", "Au", "Au", "Au", "Au", "Au", "Au", "Au", "Os", "Os", "Os", "Os", "Os", "Os", "Os", "Os", "Os", "Os", "Os", "Os", "Os", "Os", "Os", "Os", "Os", "Os", "Os", "Os", "Os", "Os", "Os", "Os", "Os", "Os", "Os", "Os", "Os", "Os", "Os", "Os", "Os", "Os", "Os", "Os", "Os", "Os", "Os", "Os", "Os", "Os", "Os", "Os", "Os", "Os", "Os", "Os", "Os", "Os", "Os", "Os", "Os", "Os", "Os", "Os", "Os", "Os", "Os", "Os", "Os", "Os", "Os", "Os", "Os"], "cell": [[9.986314, 0.0, 0.0], [4.993157, 8.648401, 0.0], [0.194516, 0.744439, 23.183061]], "positions": [[12.439667, 7.19918, -0.118931], [11.721874, 5.804018, 2.440591], [10.899212, 4.334862, 4.916752], [12.523498, 7.113164, 7.220485], [11.752518, 5.548484, 9.784593], [10.000621, 5.655454, -0.051971], [9.238989, 4.349172, 2.428369], [8.404704, 2.859114, 4.826943], [10.040963, 5.695925, 7.388974], [9.059269, 4.245809, 9.779238], [10.1268, 2.832082, 0.072819], [9.267329, 1.432121, 2.409687], [8.38491, -0.046048, 4.7537], [10.027193, 2.831404, 7.254955], [9.116264, 1.277911, 9.587371], [7.748808, 7.236666, -0.145726], [6.77101, 5.787154, 2.244697], [5.942053, 4.283999, 4.822733], [7.571237, 7.130609, 7.221221], [6.810044, 5.8298, 9.706676], [7.536815, 4.251203, -0.141853], [6.78444, 2.901785, 2.323665], [5.908453, 1.419908, 4.837492], [7.545625, 4.236754, 7.324909], [6.66556, 2.620904, 9.802505], [7.73402, 1.366864, -0.119949], [6.753724, 0.028095, 2.324834], [5.872996, -1.448687, 4.833708], [7.523718, 1.349452, 7.223922], [6.77532, -0.26663, 9.71068], [5.056106, 5.932716, -0.150889], [4.288872, 4.371733, 2.432215], [3.43616, 2.88058, 4.914762], [5.083835, 5.675683, 7.219791], [4.374002, 4.283658, 9.803641], [5.04113, 3.095235, -0.051476], [4.295918, 1.492753, 2.444345], [3.412608, -0.025132, 4.830653], [5.063939, 2.807467, 7.3639], [4.075039, 1.464796, 9.806448], [5.151537, 0.204907, -0.116971], [4.266901, -1.39932, 2.323523], [3.410048, -2.907768, 4.821396], [5.037372, -0.063442, 7.331984], [4.280722, -1.422088, 9.774275], [2.528492, 4.401632, 0.077228], [1.778973, 2.919037, 2.532918], [0.917945, 1.416408, 4.831352], [2.579763, 4.259336, 7.366042], [1.510878, 2.803931, 9.726577], [2.698617, 1.553465, 0.0726], [1.792163, 0.003161, 2.400828], [0.918336, -1.502407, 4.736159], [2.55653, 1.398989, 7.256838], [1.686681, 0.000707, 9.583604], [0.31497, 0.030024, -0.068992], [-0.745778, -1.428892, 2.288238], [-1.580534, -2.907661, 4.82699], [0.055348, -0.085328, 7.12712], [-0.699844, -1.570964, 9.578631], [18.865986, 16.110937, 12.223277], [17.711987, 14.9859, 14.269108], [18.873136, 16.090911, 16.425789], [17.731598, 14.978789, 18.56791], [18.870695, 16.077971, 20.637106], [18.083633, 13.444394, 12.205756], [16.959799, 12.313638, 14.267949], [18.106966, 13.427239, 16.41809], [16.953767, 12.320621, 18.559023], [18.107528, 13.406526, 20.617911], [17.343643, 10.736744, 12.211514], [16.194533, 9.652893, 14.279223], [17.337234, 10.763506, 16.421263], [16.174312, 9.652063, 18.56938], [17.317137, 10.776102, 20.617696], [16.182021, 15.448953, 12.187401], [15.032796, 14.318438, 14.255123], [16.185708, 15.428128, 16.41703], [15.034315, 14.331428, 18.568123], [16.219625, 15.429716, 20.635449], [15.437305, 12.757006, 12.185857], [14.271581, 11.662886, 14.269035], [15.419557, 12.769894, 16.411869], [14.263318, 11.668756, 18.567215], [15.43567, 12.777217, 20.616029], [14.670843, 10.099711, 12.223577], [13.494647, 9.006544, 14.280082], [14.649335, 10.106198, 16.424929], [13.495442, 8.995366, 18.578095], [14.627605, 10.129752, 20.633692], [13.479091, 14.74481, 12.184044], [12.335716, 13.648384, 14.267004], [13.497815, 14.76009, 16.412685], [12.351978, 13.662099, 18.574268], [13.526089, 14.781662, 20.652354], [12.751576, 12.10956, 12.204728], [11.572067, 10.999437, 14.277583], [12.729735, 12.102913, 16.423697], [11.578341, 10.989661, 18.580442], [12.741764, 12.101481, 20.638851], [11.983864, 9.458221, 12.209434], [10.810915, 8.33989, 14.269349], [11.961104, 9.441226, 16.431939], [10.810017, 8.330108, 18.577977], [11.961386, 9.436505, 20.661075], [10.779247, 14.103613, 12.20858], [9.650095, 12.975368, 14.276122], [10.807659, 14.090236, 16.422004], [9.667692, 12.977747, 18.572027], [10.815644, 14.056998, 20.65228], [10.039277, 11.433063, 12.191224], [8.899196, 10.321706, 14.277939], [10.04036, 11.429915, 16.431057], [8.881102, 10.315565, 18.570732], [10.028192, 11.401537, 20.638273], [9.270563, 8.745327, 12.20473], [8.121482, 7.653209, 14.267539], [9.271006, 8.767939, 16.424115], [8.109361, 7.661687, 18.574012], [9.265449, 8.779946, 20.63861], [6.568138, 8.088642, 12.222621], [5.420544, 6.990048, 14.278551], [6.580714, 8.101201, 16.420967], [5.437611, 6.987028, 18.57462], [6.55141, 8.117756, 20.651642]]}, "relaxed_by_dft_angstrom": {"symbols": ["Au", "Au", "Au", "Au", "Au", "Au", "Au", "Au", "Au", "Au", "Au", "Au", "Au", "Au", "Au", "Au", "Au", "Au", "Au", "Au", "Au", "Au", "Au", "Au", "Au", "Au", "Au", "Au", "Au", "Au", "Au", "Au", "Au", "Au", "Au", "Au", "Au", "Au", "Au", "Au", "Au", "Au", "Au", "Au", "Au", "Au", "Au", "Au", "Au", "Au", "Au", "Au", "Au", "Au", "Au", "Au", "Au", "Au", "Au", "Au", "Os", "Os", "Os", "Os", "Os", "Os", "Os", "Os", "Os", "Os", "Os", "Os", "Os", "Os", "Os", "Os", "Os", "Os", "Os", "Os", "Os", "Os", "Os", "Os", "Os", "Os", "Os", "Os", "Os", "Os", "Os", "Os", "Os", "Os", "Os", "Os", "Os", "Os", "Os", "Os", "Os", "Os", "Os", "Os", "Os", "Os", "Os", "Os", "Os", "Os", "Os", "Os", "Os", "Os", "Os", "Os", "Os", "Os", "Os", "Os", "Os", "Os", "Os", "Os", "Os"], "cell": [[9.986314, 0.0, 0.0], [4.993157, 8.648401, 0.0], [0.194516, 0.744439, 23.183061]], "positions": [[12.433414, 7.196086, -0.106966], [11.73016, 5.79932, 2.451026], [10.900771, 4.334324, 4.905801], [12.526376, 7.124231, 7.213212], [11.752047, 5.544788, 9.770669], [10.011532, 5.693797, -0.025286], [9.246455, 4.346204, 2.444464], [8.404479, 2.856486, 4.824747], [10.043046, 5.706494, 7.367867], [9.06647, 4.250322, 9.763868], [10.132717, 2.864603, 0.080016], [9.263568, 1.430451, 2.418834], [8.381734, -0.042042, 4.767627], [10.032908, 2.838993, 7.238216], [9.150169, 1.290364, 9.578553], [7.730454, 7.254314, -0.120068], [6.764851, 5.777167, 2.271637], [5.940692, 4.285249, 4.815272], [7.566691, 7.136699, 7.206377], [6.797155, 5.822054, 9.687486], [7.55498, 4.260038, -0.118449], [6.784503, 2.891223, 2.344331], [5.908218, 1.419454, 4.835847], [7.548858, 4.249237, 7.299922], [6.678867, 2.621938, 9.783836], [7.739454, 1.373746, -0.108989], [6.754643, 0.020339, 2.339623], [5.876103, -1.44866, 4.841599], [7.528977, 1.366766, 7.218677], [6.793051, -0.256003, 9.697241], [5.045636, 5.912035, -0.128655], [4.28448, 4.352299, 2.442515], [3.438809, 2.878845, 4.899603], [5.075264, 5.677783, 7.208869], [4.369345, 4.280338, 9.785899], [5.057926, 3.069603, -0.032649], [4.289579, 1.472803, 2.446771], [3.413729, -0.021347, 4.833872], [5.063529, 2.814474, 7.338389], [4.084235, 1.45387, 9.788241], [5.139034, 0.217502, -0.105108], [4.263309, -1.406533, 2.358043], [3.41078, -2.906913, 4.820587], [5.042812, -0.054986, 7.320428], [4.289003, -1.426903, 9.762454], [2.546525, 4.384727, 0.081224], [1.778522, 2.909036, 2.538994], [0.917637, 1.41565, 4.832509], [2.57493, 4.263066, 7.337628], [1.52897, 2.789968, 9.708286], [2.660969, 1.546976, 0.078904], [1.780897, -0.003524, 2.415285], [0.917033, -1.500343, 4.746794], [2.560732, 1.399251, 7.245466], [1.692547, -0.027911, 9.577851], [0.271304, 0.02373, -0.043979], [-0.749231, -1.439779, 2.321805], [-1.58056, -2.905946, 4.827754], [0.054764, -0.078377, 7.124165], [-0.713933, -1.560582, 9.575466], [18.867312, 16.097917, 12.217596], [17.713348, 14.983021, 14.249301], [18.873366, 16.091684, 16.426134], [17.730914, 14.980149, 18.585641], [18.86663, 16.084751, 20.647438], [18.079371, 13.437423, 12.195019], [16.961527, 12.313975, 14.252247], [18.106657, 13.427263, 16.41614], [16.953353, 12.31994, 18.580154], [18.10433, 13.42298, 20.622643], [17.339033, 10.745265, 12.202786], [16.193665, 9.654746, 14.258928], [17.335824, 10.762206, 16.419407], [16.176711, 9.650219, 18.58591], [17.330648, 10.771029, 20.6222], [16.181798, 15.447318, 12.178411], [15.034111, 14.318157, 14.234162], [16.184431, 15.428048, 16.415594], [15.03164, 14.329193, 18.586828], [16.210037, 15.432727, 20.643925], [15.436706, 12.758747, 12.176388], [14.270305, 11.663391, 14.249584], [15.420323, 12.771069, 16.408232], [14.261857, 11.668764, 18.584481], [15.425117, 12.768852, 20.623061], [14.658468, 10.105024, 12.218308], [13.494314, 9.004063, 14.259161], [14.648684, 10.106415, 16.425833], [13.496229, 8.994702, 18.595248], [14.629493, 10.124005, 20.640743], [13.481347, 14.744987, 12.175784], [12.337052, 13.647378, 14.24944], [13.498134, 14.759215, 16.408838], [12.350386, 13.662593, 18.589459], [13.523553, 14.781451, 20.664081], [12.748369, 12.11618, 12.194448], [11.572478, 10.998677, 14.259459], [12.72839, 12.102658, 16.422821], [11.578062, 10.990664, 18.597598], [12.737938, 12.099207, 20.647175], [11.978987, 9.450665, 12.200466], [10.810812, 8.340002, 14.252275], [11.961167, 9.442099, 16.434135], [10.808754, 8.329115, 18.595967], [11.960329, 9.437951, 20.668456], [10.789825, 14.102103, 12.199907], [9.651998, 12.974581, 14.258193], [10.804907, 14.089584, 16.420365], [9.666315, 12.980592, 18.588282], [10.814091, 14.058884, 20.661456], [10.040375, 11.432591, 12.178773], [8.900593, 10.32251, 14.260406], [10.039344, 11.429707, 16.430614], [8.881913, 10.313824, 18.587342], [10.032327, 11.407666, 20.642327], [9.278191, 8.74542, 12.194705], [8.124069, 7.655253, 14.247272], [9.268942, 8.76619, 16.423624], [8.10884, 7.659741, 18.58941], [9.268167, 8.779373, 20.647947], [6.57869, 8.097609, 12.21799], [5.423008, 6.990217, 14.257117], [6.578873, 8.101817, 16.419552], [5.437739, 6.98845, 18.589381], [6.550191, 8.117756, 20.663424]]}}], "run_times": ["r²SCAN equation of state in the DFT code (1 atoms): 14 s on 16 vCPUs (Intel Xeon).", "r²SCAN lattice constants in the DFT code (2 atoms): 30 s on 16 vCPUs (Intel Xeon).", "search for the joint's structure with the learned potential PET-OMat (125 atoms): 45 s on 16 vCPUs (Intel Xeon).", "r²SCAN relaxation (125 atoms): 402 s on 60 vCPUs (AMD EPYC).", "r²SCAN energy of the strained crystal, 4 runs (1 atoms): 7 to 21 s each on 16 vCPUs (AMD EPYC, Intel Xeon).", "r²SCAN relaxation, 2 runs (8 atoms): 21 to 24 s each on 16 vCPUs (AMD EPYC, Intel Xeon)."]}